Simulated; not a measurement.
{"formula": "BaAgF4", "space_group": "C2/c", "property": "band gap and magnetic moments under pressure", "method": {"name": "r²SCAN, from cells of slightly less and more volume with the shape and atoms relaxed, at 0 K", "program": "dft", "known_error": "In our tests of r²SCAN on nine mostly stiff crystals without moments, the gap's dE/d ln V was on average 1.0 eV from the measured one and its dE/dP 7 meV per GPa, though a soft crystal's error per GPa can be many times that, and those tests say nothing of a magnet's slopes."}, "notes": ["The remaining notes are on the crystal's structure and ground state.", "r²SCAN can choose the wrong magnetic order, or give one to a crystal that really has none."], "caution": "Some of these results are doubtful; see the notes after them.", "structure": {"cell": {"a": 10.943, "b": 4.764, "c": 7.81, "beta": 105.99}, "sites": [["Ag", "4c", 0.25, 0.25, 0], ["Ba", "4e", 0, 0.2572, 0.25], ["F", "8f", 0.0501, 0.2474, 0.9341], ["F", "8f", 0.2444, 0.0943, 0.3365]], "relaxed_in": "r²SCAN", "starting_structure": "a calculated one from the Alexandria database"}, "values": {"gap_slope_with_pressure_meV_per_GPa": 19.4, "gap_slope_with_log_volume_eV": -0.49, "least_direct_gap_slope_with_log_volume_eV": -1.85, "log_moment_slope_with_log_volume": -0.1, "hydrostatic_bulk_modulus_GPa": 25.2}, "ground_state": {"method": "r²SCAN", "program": "dft", "energy_above_hull_meV_per_atom": 43, "band_gap_eV": 1.15, "magnetic_order": "ferromagnetic", "kind_of_order_is_decided_in_this_method": false}, "notes_on_the_results": {"notes": ["With 2% less and more volume (steps of 0.02 in ln V), and the shape and atoms relaxed, in the same magnetic order, the pressure changes by +0.59 and −0.42 GPa, which is a bulk modulus of 25.2 GPa. Each 1% of volume changes a by 1.02%, b by 0.06% and c by 0.01%, and the angles too.", "The r²SCAN gap changes by +13 meV when squeezed and by −7 meV when stretched, so dE/d ln V is −0.49 eV and dE/dP is 19.4 meV per GPa. The two sides differ, so that slope is rough.", "The least direct gap changes by +39 meV when squeezed and by −35 meV when stretched, so its dE/d ln V is −1.85 eV and its dE/dP is 73.3 meV per GPa.", "The integral of the spin density's size, which is 0.19 μB per atom, changes by +0.21% when squeezed and by −0.19% when stretched, so d ln m/d ln V is −0.10. The net moment doesn't change.", "A slope of under 1 eV in the volume is within the method's error, so even its sign is unsure.", "The remaining notes are on the crystal's structure and ground state.", "The crystal lies 43 meV per atom above another structure of this formula, one from OQMD in space group I4/mcm.", "The magnetic order is undecided, since the lowest states are too close to rank with confidence.", "Without a U, the gap in r²SCAN of a compound with moments on an open d shell can be several times too narrow."]}, "run_times": {"this_property": ["r²SCAN relaxation in a fixed cell, 9 runs (12 atoms, 200 k-points, spin-polarised): from 10 s (2 steps) to 47 s (3 steps) on 16 vCPUs, summing to 3.8 min.", "r²SCAN single point with band energies, 3 runs (12 atoms, 200 k-points, bands at 61 k-points, spin-polarised): 20 to 29 s each on 16 vCPUs (Intel Xeon), summing to 71 s.", "Together these used 79 vCPU-minutes."]}}